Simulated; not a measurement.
{"material": "amorphous HfSiO₄", "defect": "interstitial H", "method": "These results are calculated by density functional theory, in the hybrid HSE06 unless a key names another functional. The film is modelled by 6 periodic cells, with no surface, which were chosen from 8 for a low energy, a wide gap and few dangling bonds. First the learned potential PET-MAD-S 1.6 quenched them from the melt at about 70 K/ps, with springs to keep hot anions from pairing. r²SCAN then aged each by keeping whichever of over 100 local disturbances lowered it, and r²SCAN+rVV10 relaxed it to zero stress. Plain r²SCAN then relaxed its atoms once more. Each site is a random hollow of a cell. The film only relaxes about the defect, and isn't melted or annealed with it, so an impurity that was there during growth may be bonded otherwise. The search can move the defect by a bond or more, and to another place at each charge. Our plane-wave PAW DFT code relaxed each charge at fixed volume and spin, first in r²SCAN (500 eV) from distorted starts and from the neighbouring charges' structures, and then in HSE06 (450 eV) from the best of those, at Γ. Spin–orbit coupling and zero-point motion are left out. Charged cells have Kumagai and Oba's correction, and vertical levels that of Gake et al., both in our own code, with the film's dielectric constants from perturbation theory in r²SCAN, at Γ in one to three of its cells.", "known_error": "In our tests, mostly on vacancies, H and main-group guests in oxides and nitrides, a site's thermodynamic level in HSE06 moved by 0.05 eV in VASP at the same structures (root mean square), by 0.2 in a cell four times as large, and by 0.2 with 60% more starts, which moved a mean of six sites by 0.1. Most hardly moved, and a few by 1 eV or more. Those starts moved HSE06's vertical levels by 0.4 eV, and formation energies in both HSE06 and r²SCAN by 0.2, apart from two sites in Si₃N₄. Where we compared them, HSE06's gaps of such cells lay from about 1.5 eV under measured ones (SiO₂ and AlN) to about 1 over (Nb₂O₅), so whether a level near an edge is in a real film's gap isn't settled.", "check_against_measurements": "In HSE06, eleven vertical levels in amorphous oxides were 0.9 eV from measured absorption, photoemission and detrapping energies (root mean square), which misses our bar of 0.6, though an absorption also has the attraction that these leave out. The error in a change was 1.2 eV, against 2.1 for predicting none. HSE06's thermodynamic levels in two silicate glasses failed against redox potentials in melts: under 80% of pairs were in order, and changes were worse than predicting none. A melt compensates each charge and these cells don't, and the errors follow the defect's charge, by about 1 eV for each unit.", "definitions": "A level is the Fermi level at which two relaxed charges are equal in energy, whatever barrier lies between them. A vertical level keeps the atoms of its first charge, and has no attraction between electron and hole. Each method's edges are its own highest filled and lowest empty levels of the same cell with nothing added. They can be tail states, and they and the film's own traps can lie on the miscoordinated atoms that a fast quench leaves. U is the level at which a charge gains an electron less that at which it loses one. It is given only at sites where every carrier is on or beside the defect, so its mean needn't be the difference of the mean levels. A carrier counts as spread if under about half of it lies in a sphere of 15 atoms' volume. So small a cell can't hold a shallow, hydrogen-like state. A state with no unpaired electron is spin-restricted. Each method has its own state of each charge, which is the lowest that it found, except that one with a spread carrier has to be 0.7 eV lower to count, and one with a carrier trapped elsewhere 0.5 eV. Charges that weren't tried can be lower, as the film itself can trap further carriers. A bond is any contact within 0.45 Å of the covalent radii's sum that no third atom bridges at over 80°. Formation energies have the Fermi level at the method's own valence edge, and exchange atoms with H₂ molecules. They leave out what the glass itself gained, where undoing the defect shows a gain. An atom's spin or share is that in its Voronoi cell.", "charges_tried": ["+1", "0", "−1"], "site": "6 of 12", "place_angstrom": [5.67, 9.67, 11.04], "the_host_cells_atoms_by_number_of_bonds_in_r2scan": {"Hf": {"5": 3, "6": 12, "7": 3}, "O": {"2": 36, "3": 36}, "Si": {"4": 18}}, "structure_before_relaxing_made_from_the_r2scan_host": {"lattice_angstrom": [[11.503, -0.005, 0.246], [-0.005, 11.708, -0.087], [0.246, -0.087, 11.244]], "positions_angstrom": {"Hf1": [4.73, 9.12, 5.4], "Hf2": [11.22, 11.03, 1.56], "Hf3": [3.26, 10.63, 8.06], "Hf4": [6.1, 2.56, 10.02], "Hf5": [11.15, 4.14, 5.41], "Hf6": [0.31, 0.24, 9.45], "Hf7": [7.0, 9.18, 3.42], "Hf8": [7.96, 3.81, 1.02], "Hf9": [5.01, 0.48, 4.88], "Hf10": [8.44, 10.36, 5.98], "Hf11": [10.75, 2.57, 1.66], "Hf12": [3.76, 6.9, 3.51], "Hf13": [0.2, 5.58, 2.58], "Hf14": [6.19, 4.19, 4.73], "Hf15": [1.15, 3.53, 7.86], "Hf16": [9.31, 4.44, 9.1], "Hf17": [8.78, 1.14, 3.91], "Hf18": [2.84, 3.65, 4.81], "O19": [5.08, 11.12, 8.54], "O20": [7.39, 2.62, 5.31], "O21": [8.07, 10.08, 10.47], "O22": [9.92, 3.2, 11.4], "O23": [4.56, 1.51, 2.3], "O24": [4.51, 2.45, 4.93], "O25": [8.38, 10.76, 4.04], "O26": [1.13, 10.72, 4.95], "O27": [1.14, 11.14, 7.56], "O28": [5.47, 7.88, 3.83], "O29": [8.85, 7.53, 6.06], "O30": [4.18, 7.17, 1.52], "O31": [2.45, 2.82, 10.64], "O32": [10.13, 10.99, 9.15], "O33": [10.37, 10.15, 6.42], "O34": [10.85, 6.95, 7.58], "O35": [1.98, 6.53, 2.33], "O36": [0.61, 4.25, 0.92], "O37": [5.68, 4.45, 6.58], "O38": [0.27, 2.0, 8.65], "O39": [9.81, 2.66, 5.28], "O40": [4.0, 8.75, 7.37], "O41": [4.64, 1.43, 10.72], "O42": [2.02, 6.72, 7.61], "O43": [6.63, 2.12, 0.71], "O44": [2.31, 2.56, 3.18], "O45": [0.53, 8.11, 9.31], "O46": [8.84, 2.58, 2.45], "O47": [6.76, 9.24, 5.72], "O48": [8.51, 5.93, 8.13], "O49": [2.34, 0.88, 1.07], "O50": [6.34, 3.58, 2.67], "O51": [1.36, 5.11, 4.4], "O52": [9.48, 10.23, 1.32], "O53": [10.56, 0.79, 2.93], "O54": [6.78, 1.02, 3.3], "O55": [6.97, 9.44, 1.51], "O56": [10.72, 6.71, 1.57], "O57": [3.85, 10.98, 6.02], "O58": [3.78, 7.14, 5.62], "O59": [7.65, 5.52, 4.67], "O60": [10.01, 5.72, 10.44], "O61": [7.64, 3.94, 10.27], "O62": [2.98, 5.41, 11.24], "O63": [4.44, 6.16, 8.07], "O64": [8.8, 0.68, 6.1], "O65": [1.87, 8.01, 0.22], "O66": [6.29, 0.24, 6.39], "O67": [1.07, 8.8, 6.71], "O68": [2.98, 0.01, 3.55], "O69": [2.47, 0.39, 9.62], "O70": [3.12, 4.03, 7.05], "O71": [11.27, 0.98, 0.4], "O72": [0.74, 10.19, 10.8], "O73": [3.01, 9.03, 3.99], "O74": [6.84, 1.36, 8.74], "O75": [4.89, 3.74, 9.03], "O76": [7.73, 10.74, 7.99], "O77": [4.26, 5.01, 4.05], "O78": [1.16, 2.95, 5.82], "O79": [8.34, 5.67, 1.42], "O80": [8.46, 7.83, 3.58], "O81": [10.28, 5.95, 4.47], "O82": [1.17, 4.69, 9.47], "O83": [10.96, 4.36, 7.49], "O84": [5.42, 10.47, 3.91], "O85": [8.8, 7.98, 0.19], "O86": [8.98, 8.61, 8.41], "O87": [11.08, 3.72, 3.33], "O88": [8.7, 2.96, 7.78], "O89": [1.09, 10.15, 2.43], "O90": [2.82, 9.36, 9.46], "Si91": [2.98, 1.28, 2.51], "Si92": [8.6, 2.3, 6.36], "Si93": [3.53, 7.18, 7.22], "Si94": [1.56, 8.88, 10.3], "Si95": [0.46, 10.25, 6.33], "Si96": [6.07, 2.03, 2.23], "Si97": [6.41, 0.03, 7.99], "Si98": [2.75, 6.85, 0.89], "Si99": [9.26, 7.24, 7.6], "Si100": [3.07, 1.34, 10.81], "Si101": [0.71, 7.64, 7.78], "Si102": [1.84, 4.31, 10.87], "Si103": [9.43, 6.55, 0.59], "Si104": [4.55, 4.57, 7.71], "Si105": [8.79, 6.67, 4.64], "Si106": [8.82, 10.08, 9.07], "Si107": [8.27, 9.43, 0.6], "Si108": [2.06, 10.32, 3.7], "H109": [5.67, 9.67, 11.04]}}, "gap_in_hse06_ev": 5.85, "gap_in_r2scan_ev": 4.68, "levels": [{"charges": "+1/0", "above_valence_edge_in_hse06_ev": 5.56, "below_conduction_edge_in_hse06_ev": 0.29, "above_valence_edge_in_r2scan_ev": 4.63, "notes_on_hse06": ["Here the spin changes on the atoms beside the H, and hardly on the H itself."]}, {"charges": "0/−1", "above_valence_edge_in_hse06_ev": 2.43, "below_conduction_edge_in_hse06_ev": 3.43, "above_valence_edge_in_r2scan_ev": 1.61, "notes_on_hse06": ["Here the spin changes on the atoms beside the H, and hardly on the H itself."]}, {"charges": "+1/−1", "above_valence_edge_in_hse06_ev": 4.0, "below_conduction_edge_in_hse06_ev": 1.86, "above_valence_edge_in_r2scan_ev": 3.12}], "vertical_levels": [{"from_charge": "0", "to_charge": "+1", "above_valence_edge_in_hse06_ev": 2.55, "below_conduction_edge_in_hse06_ev": 3.3}], "u_by_charge_in_hse06_ev": {"0": -3.13}, "states_in_hse06": [{"charge": "+1", "unpaired_electrons": 0, "carriers": "on or beside the defect", "lowest_of_the_charges_tried_at_fermi_levels": "below 4.00 eV", "formation_energy_in_hse06_ev": -3.47, "formation_energy_in_r2scan_ev": -2.61, "correction_included_in_hse06_ev": 0.23, "bonds_of_the_added_H": "O at 0.96 Å", "unpaired_electrons_tried_in_either_method": [0], "starts": {"HSE06": 1, "r²SCAN": 23}, "largest_force_ev_per_angstrom": 0.021, "relaxed_positions_of_atoms_that_moved_over_0.15_angstrom": {"O30": [4.19, 7.25, 1.39], "O55": [6.91, 9.22, 1.48], "H109": [5.14, 7.72, 12.27]}}, {"charge": "0", "unpaired_electrons": 1, "carriers": "on or beside the defect", "formation_energy_in_hse06_ev": 2.09, "formation_energy_in_r2scan_ev": 2.02, "bonds_of_the_added_H": "O at 0.96 Å", "atoms_with_most_spin": [{"atom": "Si98", "spin": 0.57, "from_the_added_atom_angstrom": 2.4, "bonds": "O at 1.66, O at 1.69, O at 1.75, O at 1.86 Å"}, {"atom": "O65", "spin": 0.11, "from_the_added_atom_angstrom": 3.9, "bonds": "Si at 1.59, Si at 1.69 Å"}, {"atom": "O30", "spin": 0.11, "from_the_added_atom_angstrom": 1.0, "bonds": "H at 0.96, Si at 1.86, Hf at 2.12 Å"}], "other_minima": [{"uncorrected_energy_over_this_in_hse06_ev": -0.49, "unpaired_electrons": 1, "carriers": "some trapped elsewhere in the film"}], "unpaired_electrons_tried_in_either_method": [1], "starts": {"HSE06": 2, "r²SCAN": 22}, "largest_force_ev_per_angstrom": 0.05, "relaxed_positions_of_atoms_that_moved_over_0.15_angstrom": {"Hf13": [0.35, 5.62, 2.5], "O30": [4.42, 6.75, 1.6], "O35": [2.14, 6.65, 2.19], "O45": [0.44, 8.31, 9.11], "O51": [1.47, 5.19, 4.33], "O65": [1.47, 7.79, 0.09], "O67": [0.98, 8.73, 6.5], "O79": [8.21, 5.71, 1.33], "Si98": [2.86, 6.97, 0.63], "H109": [5.44, 7.15, 12.53]}}, {"charge": "−1", "unpaired_electrons": 0, "lowest_of_the_charges_tried_at_fermi_levels": "above 4.00 eV", "formation_energy_in_hse06_ev": 4.52, "formation_energy_in_r2scan_ev": 3.63, "correction_included_in_hse06_ev": 0.11, "bonds_of_the_added_H": "Si at 1.46 Å", "unpaired_electrons_tried_in_either_method": [0], "starts": {"HSE06": 1, "r²SCAN": 17}, "largest_force_ev_per_angstrom": 0.035, "relaxed_positions_of_atoms_that_moved_over_0.15_angstrom": {"Hf12": [3.62, 6.91, 3.44], "O35": [1.79, 6.82, 2.73], "O62": [3.12, 5.29, 11.27], "O65": [1.95, 7.87, 0.16], "O66": [6.23, 0.37, 6.5], "O74": [6.92, 1.27, 8.88], "Si98": [3.32, 6.94, 0.2], "H109": [4.41, 7.24, 10.31]}}]}